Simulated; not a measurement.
{"formula": "KGaH3BP2O10", "space_group": "C2/c", "property": "Bader charges", "method": {"name": "r²SCAN, with Bader's analysis of the density", "program": "our DFT code", "known_error": "In our tests on over 100 crystals, our DFT code's and VASP's mean charges of an element differed by 0.01 e in the median, and by about 0.3 e at most, in perchlorates, where our DFT code's match a calculation with all the electrons."}, "notes": ["Sites are numbered by element in the order of the structure's list, and are given only where an element's atoms differ by 0.05 e or more.", "A Bader charge is not an oxidation state: in a salt it's usually smaller, and in an alloy it also counts how the atoms share the space.", "Our own script averages the atoms' charges, and gives any maximum of the density on a bond between two like atoms of a non-metal or metalloid to those atoms.", "The remaining notes are on the crystal's structure and ground state.", "The gap in r²SCAN is typically 20 to 30% too narrow, by our tests."], "structure": {"cell": {"a": 10.845, "b": 8.169, "c": 9.292, "beta": 116.41}, "sites": [["K", "4e", 0, 0.1313, 0.25], ["Ga", "4c", 0.25, 0.25, 0], ["H", "4d", 0.25, 0.25, 0.5], ["H", "8f", -0.0055, 0.3064, 0.9235], ["B", "4e", 0, 0.5432, 0.25], ["P", "8f", 0.2356, 0.0659, 0.6862], ["O", "8f", 0.063, 0.3559, 0.8966], ["O", "8f", 0.1044, 0.4357, 0.2424], ["O", "8f", 0.1778, 0.0987, 0.1053], ["O", "8f", 0.1812, 0.2085, 0.5651], ["O", "8f", 0.1938, 0.0948, 0.82]], "relaxed_in": "r²SCAN", "starting_structure": "a measured one from the Crystallography Open Database"}, "values": {"mean_charges_e": {"K": 0.88, "Ga": 2.12, "H": 0.64, "B": 2.46, "P": 3.9, "O": -1.52}, "charges_of_unlike_sites_e": {"O1": -1.4, "O2": -1.62, "O3": -1.53, "O4": -1.52, "O5": -1.53}, "mean_basin_volumes_Å3": {"K": 17.6, "Ga": 6.8, "H": 1.8, "B": 1.1, "P": 2.7, "O": 14.8}}, "ground_state": {"method": "r²SCAN", "program": "our DFT code", "energy_above_hull_meV_per_atom": 0, "magnetic_order": "none"}, "run_times": {"this_property": ["Our DFT code, r²SCAN single point with Bader charges (36 atoms, 120 k-points): 33 s on 16 vCPUs (AMD EPYC)."]}}